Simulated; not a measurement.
{"material": "amorphous Si₄₉Al₁₇B₁₇Ca₁₇ oxide", "nominal_atomic_percent": {"Al": 6.39, "B": 6.39, "Ca": 6.39, "O": 62.41, "Si": 18.42}, "how_its_cells_were_made": "The learned potential PET-MAD-S 1.6 cooled 6 melts of about 99 atoms (starting temperature 4000 to 4500 K) at 110 to 120 K/ps, with its pressure corrected to DFT's, to 45% of their starting temperature, and then to 300 K in a few ps. VASP, in r²SCAN+rVV10 without spin, then relaxed each glass's atoms and volume at 0 K. Springs kept the hot anions from pairing. So fast a quench leaves more disorder than a real glass has, and the composition may really crystallise or unmix.", "caution": "Some of these results are doubtful; see the notes after them.", "cell": "Number 2 of 6. One cell's values scatter about the glass's.", "atoms_in_the_cell": {"Al": 6, "B": 6, "Ca": 7, "O": 61, "Si": 18}, "structure": {"method": "A learned potential's quench, last relaxed in r²SCAN+rVV10 by our DFT code.", "cubic_cell_side_angstrom": 10.85, "positions_angstrom": {"Al": [[0.52, 7.51, 0.41], [6.49, 7.17, 2.03], [6.44, 7.09, 7.43], [10.76, 4.92, 9.07], [9.56, 10.27, 10.35], [5.64, 2.76, 9.86]], "B": [[5.64, 7.83, 4.38], [5.19, 5.67, 3.91], [3.54, 2.29, 0.61], [9.94, 0.65, 5.49], [3.39, 4.19, 4.8], [10.5, 4.47, 2.59]], "Ca": [[1.87, 7.98, 3.56], [2.24, 9.96, 10.56], [0.77, 3.67, 5.6], [4.53, 4.6, 7.64], [9.16, 7.47, 8.99], [7.13, 3.88, 2.02], [8.05, 10.11, 3.21]], "O": [[2.29, 7.66, 0.51], [10.52, 7.39, 6.81], [8.09, 7.52, 6.86], [8.0, 1.97, 2.98], [8.54, 9.67, 9.04], [7.51, 0.71, 7.47], [3.83, 10.26, 3.29], [10.37, 3.3, 3.33], [5.17, 1.6, 3.34], [9.15, 10.59, 5.11], [3.75, 0.98, 1.1], [4.36, 6.14, 10.35], [0.33, 3.42, 9.82], [8.35, 10.74, 0.74], [0.84, 5.14, 7.55], [6.6, 2.13, 0.38], [9.41, 5.33, 2.59], [4.88, 7.75, 1.42], [1.1, 1.53, 0.82], [6.05, 2.3, 5.69], [5.84, 10.66, 5.3], [0.03, 7.44, 2.13], [9.1, 5.31, 5.86], [3.52, 8.94, 9.21], [3.56, 1.03, 5.34], [3.09, 3.25, 1.46], [1.75, 9.75, 4.84], [9.6, 2.68, 0.99], [9.34, 7.43, 4.32], [2.13, 7.45, 7.5], [6.69, 5.33, 7.01], [4.61, 6.89, 4.26], [8.13, 3.13, 7.02], [6.37, 0.06, 9.82], [9.07, 5.11, 8.47], [4.66, 4.5, 4.34], [6.34, 5.7, 3.2], [3.94, 2.56, 10.21], [1.89, 1.19, 3.39], [3.09, 3.92, 6.06], [10.25, 0.92, 9.86], [6.03, 4.42, 9.62], [10.28, 0.68, 2.64], [8.25, 7.71, 1.96], [10.69, 1.61, 5.81], [6.25, 9.34, 7.72], [6.01, 10.68, 1.66], [6.75, 5.88, 0.77], [10.81, 6.29, 10.14], [2.39, 4.06, 3.83], [3.89, 9.28, 6.64], [0.82, 4.73, 1.93], [5.99, 8.1, 5.69], [3.21, 5.8, 1.96], [5.71, 2.42, 8.16], [1.45, 9.93, 1.83], [6.79, 6.97, 9.22], [10.7, 8.97, 10.5], [4.65, 6.95, 7.63], [6.34, 8.4, 3.42], [1.32, 6.25, 5.14]], "Si": [[3.54, 8.15, 7.85], [5.11, 1.25, 4.94], [7.2, 10.38, 8.53], [9.51, 2.11, 2.54], [5.43, 9.49, 6.33], [9.24, 6.96, 5.88], [8.21, 4.74, 7.14], [3.69, 6.9, 0.78], [1.01, 0.55, 2.17], [2.39, 4.44, 2.25], [4.65, 0.42, 2.33], [10.74, 2.18, 10.72], [1.09, 6.54, 6.69], [2.64, 0.07, 4.34], [9.45, 6.99, 2.73], [6.02, 5.93, 10.19], [6.89, 0.51, 0.45], [6.87, 2.14, 7.09]]}}, "density": {"method": "The volume that VASP's r²SCAN+rVV10 gave after the learned potential's quench.", "known_error": "It was 4% from the measured density (root mean square) in 45 oxide glasses and dense films.", "g_per_cm3": 2.59}, "thermal_conductivity": {"method": "Calculated by the harmonic theory of Allen and Feldman, in r²SCAN+rVV10 without spin, by our plane-wave PAW DFT code. That relaxed the cell's atoms again at its volume, to 0.003 eV/Å, and found its force constants by perturbation theory, at 500 eV and Γ. They were interpolated to 4×4×4 wavevectors, with the long-ranged forces of the Born charges. A mode's diffusivity sums its couplings to the others by the heat flux, and we gave that sum's delta function a Gaussian's standard deviation of 1.5 meV, which is four spacings of the lower half of the modes. The modes have Bose–Einstein statistics, and the structure is frozen at every temperature. Anharmonicity, the long free paths of sound waves, any electrons' heat and a film's interfaces are left out.", "known_error": "It usually reads low, and it failed its check on films. For about 55 bulk oxide glasses at room temperature, it gave a median 0.8 of the measured value, and 0.65 to 1.1 for eight in ten. About a quarter of those were measured as diffusivities, which we multiplied by our own heat capacities. For 19 oxide and nitride films the median was 0.8 too, but that range was 0.5 to 1.6, and it predicted the changes between one laboratory's films no better than assuming none. In–Zn and In–Ga–Zn oxides read 0.45 to 0.75, and no oxide of Hf or Zr could be checked. Other temperatures are nearly unchecked, and the cold values can be much lower still, as Si₃N₄'s was at 100 K.", "at_300_k_w_per_m_k": 0.803, "along_x_y_and_z_at_300_k_w_per_m_k": [0.844, 0.741, 0.824], "by_temperature_w_per_m_k": {"100 K": 0.396, "150 K": 0.553, "200 K": 0.664, "250 K": 0.744, "300 K": 0.803, "400 K": 0.884, "500 K": 0.934, "600 K": 0.967}}, "dielectric_response": {"method": "Perturbation theory in r²SCAN+rVV10 by our DFT code, on a shifted 2×2×2 mesh, with the ions' part from the harmonic modes at Γ. One soft mode can dominate that part in a cell.", "known_error": "These weren't themselves checked against measurements. In 356 oxide cells both constants were a median 2% above those of a method in VASP, whose static constant erred by about 25% against measured oxides. That one was 1.6 to 1.8 times too high for five of nine films with much La or Zr, and only 0.4 to 0.6 of the four highest measured constants, those of Nb₂O₅, SrTa₂O₆, LaLuO₃ and a bismuth borate.", "electronic_dielectric_constant": 2.47, "static_dielectric_constant": 7.3, "mean_born_charges_e": {"Al": 2.72, "B": 2.08, "Ca": 2.41, "O": -1.66, "Si": 3.11}}, "notes_on_the_results": {"caution": ["In this cell, as last relaxed in r²SCAN+rVV10 by our DFT code, boron has only two neighbours within 2 Å at 1 of 6 sites. The learned potential's fast quench often leaves such atoms, which a real glass needn't have. In r²SCAN+rVV10, cells with them typically have a harmonic mode at 1,800 to 2,100 cm⁻¹, which cells without them lack."]}, "run_times": ["r²SCAN+rVV10 relaxation, perturbation theory with a field and Allen–Feldman sums in our DFT code (98 atoms): 442 s on 16 vCPUs (AMD EPYC)."]}